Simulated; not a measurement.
{"material": "amorphous Sc₂O₃ on monolayer WS₂", "family": "amorphous insulators on monolayer channels", "design": {"channel": "WS2", "host": "Sc", "guest": null, "share": 0.3, "nitrogen": 0}, "what": "one periodic stack of amorphous Sc₂O₃ and monolayer WS₂, with two interfaces", "formula": "Sc46W12H8O73S24", "method": "A stack is periodic, with one perfect trigonal prismatic sheet of 12 formula units between the two faces of a film of the insulator. The film was melted and quenched alone by the learned potential PET-MAD, with every mass set to 25 u, and four hydrogens on each face, which extra anions balance (two H₂O in an oxide). Restraints kept it within 21 Å, the anions apart, and each hydrogen on an anion near its face. That potential, with D3's dispersion, laid the sheet on the film and set the stack's height. Then r²SCAN+rVV10 relaxed its atoms for up to about eight steps at Γ, and r²SCAN at one other k-point lined up the sheet and the film's middle by the potentials at their atoms. The insulator's edges are medians over 6 cells of the glass alone, which PET-MAD quenched and r²SCAN relaxed. They are from PBE0 with 1/ε∞ of exact exchange, in one snapshot of PET-MAD's zero-point and 300 K vibrations. The sheet is cut from the 2H crystal, as r²SCAN+rVV10 relaxes that. Its edges are the free sheet's in HSE06, each moved as spin–orbit coupling moves r²SCAN's. The code is our DFT code, but for the crystal, the spin–orbit shifts and the glass's ε∞, which are VASP's.", "check_against_measurements": {"summary": "This method failed its check, against 20 barriers for holes by photoemission on MoS₂ and WS₂ of one or more layers. A change of insulator was 1.31 eV off (root mean square), where 0.5 was allowed and predicting no change gives 1.28. The values were 1.0 eV off, and the worst, one each of TiO₂ and ZnO, 2.5 eV. Three changes of channel on silica were 0.95 eV off, against 0.57. Six conduction edges by internal photoemission were from 0.4 eV too low to 1.4 eV too high. These figures are from before hydrogen was tethered to the anions in the melt. The channel's gap, which the barrier for electrons subtracts, is unchecked, as are the density, the permittivity and the bonds.", "properties": {}}, "caveats": ["The barriers rest on the dipoles of the film's faces, which the potential and the assumed amount of hydrogen set, and the standard errors leave that out. The potential feels no long-range field, and nothing keeps a film unpolarised. So a stack's barriers are for the film's middle, between faces whose own can differ by 2 eV. An insulator that is grown on a sheet may meet it quite differently, and its screening of the sheet's gap isn't included.", "A stack has a gap if r²SCAN gives it over 0.3 eV at its one k-point. The others are averaged in, and the mean is unsound if they are the majority.", "By our own rule, a cell is partly crystallised if its cations' strongest Bragg peak is over half a perfect crystal's. Glassy ones have 0.15 to 0.4 of it, and some lie between.", "The hybrid's gaps of these glasses can miss those of real films by about 2 eV either way. Silica's is 9.9 eV against a measured 8.9 (Afanas'ev and Stesmans, 2000).", "The quick quench leaves defects in some films, such as molecules of water, or silicon with under four anions."], "this_stack": {"electron_barrier_ev": 2.898, "hole_barrier_ev": 0.789, "r2scan_gap_at_one_k_point_ev": 1.849}, "mean_of_all_stacks": {"electron_barrier_ev": 2.327, "hole_barrier_ev": 1.36, "percent_with_a_gap": 100.0}, "partly_crystallised": false, "strongest_bragg_peak_of_the_cations": 0.31, "closest_pair_across_without_hydrogen": {"atoms": "S–O", "angstrom": 2.87}, "hydrogens_on_no_anion": 0, "oxygens_with_two_or_more_hydrogens": 0, "quench_ps": 14.4, "structure_from_learned_potential": {"lattice_angstrom": [[10.97, 0.0, 0.0], [-5.485, 9.5, 0.0], [0.0, 0.0, 23.604]], "sites_fractional": [["W", 0.1558, 0.6642, 0.0565], ["S", 0.8225, 0.3295, 0.9892], ["S", 0.8203, 0.3329, 0.1224], ["W", 0.321, 0.9972, 0.0565], ["S", 0.9887, 0.6658, 0.9904], ["S", 0.984, 0.6621, 0.1194], ["W", 0.1563, 0.1645, 0.058], ["S", 0.822, 0.8337, 0.9893], ["S", 0.8193, 0.83, 0.1219], ["W", 0.3205, 0.4972, 0.0566], ["S", 0.9908, 0.1654, 0.9932], ["S", 0.9873, 0.1646, 0.1236], ["W", 0.4873, 0.8314, 0.0559], ["S", 0.1537, 0.4972, 0.9907], ["S", 0.1548, 0.499, 0.1235], ["W", 0.4871, 0.3303, 0.0557], ["S", 0.1548, 0.9989, 0.9907], ["S", 0.1531, 0.9949, 0.1232], ["W", 0.6543, 0.6653, 0.0546], ["S", 0.3196, 0.33, 0.9905], ["S", 0.3233, 0.3324, 0.1233], ["W", 0.8207, 0.9975, 0.0569], ["S", 0.4857, 0.664, 0.9895], ["S", 0.4887, 0.6654, 0.1213], ["W", 0.6544, 0.1649, 0.056], ["S", 0.3202, 0.8306, 0.9899], ["S", 0.321, 0.8307, 0.1227], ["W", 0.8186, 0.4952, 0.054], ["S", 0.4871, 0.1633, 0.9895], ["S", 0.4881, 0.1651, 0.1224], ["W", 0.9866, 0.8326, 0.0558], ["S", 0.6529, 0.4968, 0.9883], ["S", 0.6554, 0.4998, 0.1201], ["W", 0.9882, 0.3325, 0.0574], ["S", 0.6557, 0.9984, 0.9901], ["S", 0.6538, 0.9981, 0.1224], ["O", 0.6796, 0.4404, 0.4141], ["Sc", 0.7495, 0.1356, 0.8184], ["Sc", 0.9003, 0.4459, 0.6056], ["O", 0.6825, 0.9197, 0.7919], ["O", 0.3173, 0.9163, 0.7534], ["O", 0.7661, 0.5093, 0.6415], ["O", 0.9122, 0.1647, 0.768], ["O", 0.4325, 0.4443, 0.7867], ["O", 0.9941, 0.068, 0.5657], ["O", 0.0435, 0.6487, 0.6495], ["Sc", 0.7654, 0.5641, 0.4913], ["O", 0.3019, 0.6925, 0.8196], ["Sc", 0.9958, 0.2546, 0.5444], ["O", 0.233, 0.0998, 0.2611], ["O", 0.8876, 0.7883, 0.2517], ["Sc", 0.3333, 0.2807, 0.7238], ["Sc", 0.5227, 0.1996, 0.4157], ["O", 0.582, 0.6951, 0.2549], ["O", 0.8352, 0.3136, 0.6788], ["Sc", 0.5806, 0.5857, 0.7392], ["Sc", 0.0123, 0.2916, 0.699], ["Sc", 0.9737, 0.8889, 0.5167], ["O", 0.7477, 0.0005, 0.2641], ["O", 0.4699, 0.618, 0.5896], ["Sc", 0.3529, 0.893, 0.373], ["Sc", 0.6677, 0.8273, 0.4356], ["O", 0.817, 0.2415, 0.5651], ["Sc", 0.0897, 0.8874, 0.277], ["O", 0.2542, 0.072, 0.6862], ["Sc", 0.1522, 0.0757, 0.6172], ["Sc", 0.6834, 0.3543, 0.7085], ["Sc", 0.2823, 0.4976, 0.7939], ["O", 0.9918, 0.9335, 0.3472], ["Sc", 0.8206, 0.9078, 0.6143], ["O", 0.0685, 0.5366, 0.3999], ["O", 0.6303, 0.2187, 0.3347], ["Sc", 0.1995, 0.7675, 0.5925], ["Sc", 0.07, 0.1728, 0.8207], ["O", 0.1366, 0.2408, 0.3577], ["Sc", 0.4245, 0.9269, 0.5034], ["O", 0.6084, 0.6303, 0.4739], ["O", 0.9616, 0.7402, 0.4569], ["Sc", 0.5097, 0.7787, 0.6524], ["Sc", 0.6859, 0.414, 0.3234], ["O", 0.6317, 0.7035, 0.3616], ["Sc", 0.7155, 0.1177, 0.633], ["O", 0.0347, 0.7268, 0.7523], ["Sc", 0.8967, 0.6893, 0.6847], ["Sc", 0.2993, 0.2206, 0.3374], ["O", 0.612, 0.433, 0.5449], ["O", 0.5161, 0.8189, 0.4841], ["O", 0.0827, 0.4917, 0.7498], ["O", 0.1109, 0.8904, 0.5741], ["O", 0.4975, 0.4456, 0.6757], ["O", 0.9735, 0.9058, 0.681], ["O", 0.1495, 0.7992, 0.3411], ["Sc", 0.1183, 0.9429, 0.751], ["Sc", 0.4202, 0.0364, 0.6771], ["O", 0.5793, 0.2049, 0.6381], ["O", 0.8039, 0.7381, 0.5655], ["Sc", 0.6276, 0.5674, 0.6061], ["Sc", 0.1643, 0.4223, 0.3915], ["O", 0.4783, 0.4007, 0.3287], ["Sc", 0.6472, 0.0429, 0.3331], ["O", 0.7776, 0.9921, 0.3703], ["Sc", 0.4123, 0.0985, 0.8062], ["O", 0.1977, 0.2766, 0.6536], ["O", 0.9742, 0.9656, 0.7939], ["Sc", 0.1834, 0.6831, 0.7199], ["Sc", 0.0886, 0.6038, 0.3115], ["Sc", 0.4414, 0.6528, 0.3191], ["O", 0.7635, 0.3187, 0.7902], ["O", 0.0494, 0.2612, 0.4595], ["O", 0.2515, 0.8484, 0.4486], ["O", 0.1166, 0.0446, 0.4572], ["O", 0.297, 0.6923, 0.6496], ["O", 0.4431, 0.6726, 0.7367], ["O", 0.5367, 0.0322, 0.8347], ["O", 0.6686, 0.4847, 0.2443], ["O", 0.4906, 0.2127, 0.7397], ["O", 0.3901, 0.2938, 0.4333], ["O", 0.6545, 0.9235, 0.5982], ["Sc", 0.4074, 0.617, 0.5055], ["Sc", 0.8387, 0.9634, 0.7391], ["O", 0.3277, 0.0656, 0.3707], ["O", 0.3871, 0.9531, 0.591], ["O", 0.1726, 0.3071, 0.7554], ["O", 0.2479, 0.4085, 0.5329], ["Sc", 0.92, 0.517, 0.7927], ["O", 0.1859, 0.3728, 0.8637], ["Sc", 0.5036, 0.2295, 0.5638], ["O", 0.5145, 0.1385, 0.4956], ["Sc", 0.2693, 0.4619, 0.615], ["O", 0.5529, 0.962, 0.697], ["O", 0.2426, 0.1209, 0.8032], ["O", 0.8478, 0.9382, 0.469], ["Sc", 0.7798, 0.8482, 0.3047], ["O", 0.6937, 0.747, 0.6756], ["O", 0.8841, 0.4993, 0.2938], ["O", 0.064, 0.4018, 0.613], ["Sc", 0.8793, 0.612, 0.2263], ["O", 0.4662, 0.8447, 0.3201], ["O", 0.9244, 0.533, 0.5254], ["O", 0.7586, 0.5547, 0.7494], ["O", 0.2481, 0.6813, 0.5265], ["Sc", 0.1065, 0.8971, 0.4061], ["O", 0.8713, 0.085, 0.6652], ["Sc", 0.5237, 0.4973, 0.4075], ["O", 0.3083, 0.1905, 0.561], ["O", 0.5378, 0.0179, 0.4085], ["O", 0.0873, 0.7182, 0.24], ["Sc", 0.4842, 0.8614, 0.7799], ["O", 0.2298, 0.5367, 0.3127], ["O", 0.8975, 0.1557, 0.8745], ["O", 0.3626, 0.5491, 0.4157], ["Sc", 0.9731, 0.0825, 0.4085], ["Sc", 0.2422, 0.2397, 0.4906], ["Sc", 0.0846, 0.6401, 0.4706], ["O", 0.0134, 0.5714, 0.8652], ["H", 0.6041, 0.5209, 0.2432], ["H", 0.2492, 0.1428, 0.2242], ["H", 0.5676, 0.7151, 0.2165], ["H", 0.719, 0.9898, 0.225], ["H", 0.2296, 0.6858, 0.8453], ["H", 0.1368, 0.3966, 0.8914], ["H", 0.8849, 0.1324, 0.9141], ["H", 0.9924, 0.6017, 0.9002]]}, "structure_after_r2scan": {"lattice_angstrom": [[10.97, 0.0, 0.0], [-5.485, 9.5, 0.0], [0.0, 0.0, 23.604]], "sites_fractional": [["W", 0.1567, 0.7263, 0.054], ["S", 0.8229, 0.3921, 0.988], ["S", 0.8233, 0.3953, 0.1214], ["W", 0.3224, 0.0593, 0.0542], ["S", 0.9894, 0.7271, 0.9875], ["S", 0.9886, 0.7269, 0.1189], ["W", 0.1568, 0.2278, 0.0553], ["S", 0.8227, 0.8952, 0.9871], ["S", 0.8218, 0.8932, 0.1204], ["W", 0.3225, 0.5594, 0.0546], ["S", 0.9919, 0.2298, 0.9895], ["S", 0.9895, 0.2271, 0.122], ["W", 0.4889, 0.8939, 0.0539], ["S", 0.1565, 0.5592, 0.9879], ["S", 0.1574, 0.5614, 0.1214], ["W", 0.4892, 0.3934, 0.0545], ["S", 0.1562, 0.0618, 0.9878], ["S", 0.1551, 0.0586, 0.1206], ["W", 0.6559, 0.7275, 0.0531], ["S", 0.3226, 0.3929, 0.9882], ["S", 0.3238, 0.3941, 0.1217], ["W", 0.8232, 0.0614, 0.0546], ["S", 0.4877, 0.7263, 0.9873], ["S", 0.4902, 0.7276, 0.1201], ["W", 0.6559, 0.2269, 0.055], ["S", 0.3224, 0.8933, 0.9871], ["S", 0.3222, 0.8927, 0.1208], ["W", 0.8212, 0.5594, 0.0532], ["S", 0.4896, 0.2265, 0.988], ["S", 0.4884, 0.2262, 0.1211], ["W", 0.9884, 0.8943, 0.0536], ["S", 0.6546, 0.5591, 0.9868], ["S", 0.6561, 0.5626, 0.1197], ["W", 0.9905, 0.3948, 0.0553], ["S", 0.6566, 0.0614, 0.9879], ["S", 0.6554, 0.0594, 0.121], ["O", 0.6764, 0.4186, 0.4142], ["Sc", 0.7524, 0.1208, 0.8202], ["Sc", 0.8977, 0.427, 0.6062], ["O", 0.6843, 0.9059, 0.7944], ["O", 0.3181, 0.9024, 0.7544], ["O", 0.7673, 0.4936, 0.6429], ["O", 0.9133, 0.1499, 0.769], ["O", 0.4327, 0.4308, 0.7889], ["O", 0.9947, 0.0511, 0.5662], ["O", 0.0436, 0.6316, 0.6512], ["Sc", 0.7659, 0.5411, 0.4897], ["O", 0.3004, 0.6778, 0.8203], ["Sc", 0.9931, 0.2359, 0.5445], ["O", 0.2313, 0.0772, 0.2635], ["O", 0.8851, 0.7694, 0.2507], ["Sc", 0.3358, 0.2681, 0.7237], ["Sc", 0.5243, 0.1804, 0.4166], ["O", 0.5821, 0.6779, 0.2546], ["O", 0.8349, 0.2973, 0.6803], ["Sc", 0.5824, 0.5715, 0.7412], ["Sc", 0.0119, 0.2762, 0.6998], ["Sc", 0.9735, 0.8703, 0.5178], ["O", 0.7513, 0.9838, 0.2641], ["O", 0.471, 0.6006, 0.5908], ["Sc", 0.3559, 0.8744, 0.3739], ["Sc", 0.6681, 0.8094, 0.4356], ["O", 0.8138, 0.2225, 0.5661], ["Sc", 0.0869, 0.8668, 0.2788], ["O", 0.2561, 0.0597, 0.6871], ["Sc", 0.1539, 0.0616, 0.6175], ["Sc", 0.6834, 0.3399, 0.7096], ["Sc", 0.281, 0.4822, 0.7948], ["O", 0.9909, 0.9109, 0.3481], ["Sc", 0.8212, 0.892, 0.6156], ["O", 0.0701, 0.5199, 0.4008], ["O", 0.63, 0.2009, 0.3335], ["Sc", 0.1989, 0.7492, 0.5946], ["Sc", 0.0722, 0.1555, 0.8204], ["O", 0.1357, 0.2208, 0.3579], ["Sc", 0.4208, 0.9034, 0.506], ["O", 0.6067, 0.6105, 0.4749], ["O", 0.9623, 0.721, 0.4582], ["Sc", 0.5091, 0.7604, 0.6541], ["Sc", 0.679, 0.3931, 0.3217], ["O", 0.6328, 0.6819, 0.362], ["Sc", 0.7142, 0.1001, 0.6345], ["O", 0.0361, 0.7122, 0.7535], ["Sc", 0.8983, 0.6745, 0.6853], ["Sc", 0.3005, 0.2029, 0.3399], ["O", 0.6155, 0.4147, 0.5454], ["O", 0.513, 0.7988, 0.4825], ["O", 0.0827, 0.4764, 0.752], ["O", 0.1129, 0.874, 0.5748], ["O", 0.5043, 0.4311, 0.6785], ["O", 0.9751, 0.8907, 0.6812], ["O", 0.1533, 0.7824, 0.3407], ["Sc", 0.1195, 0.928, 0.751], ["Sc", 0.4212, 0.0217, 0.6785], ["O", 0.5799, 0.1898, 0.6395], ["O", 0.8043, 0.7222, 0.5679], ["Sc", 0.6298, 0.5505, 0.6062], ["Sc", 0.1633, 0.4028, 0.3917], ["O", 0.4775, 0.3861, 0.3275], ["Sc", 0.6482, 0.0252, 0.3331], ["O", 0.7771, 0.9701, 0.3702], ["Sc", 0.4114, 0.0822, 0.8067], ["O", 0.202, 0.2651, 0.6535], ["O", 0.9739, 0.9488, 0.7939], ["Sc", 0.1838, 0.6666, 0.7212], ["Sc", 0.0868, 0.5852, 0.3131], ["Sc", 0.4396, 0.6297, 0.3199], ["O", 0.7686, 0.3054, 0.793], ["O", 0.0482, 0.2411, 0.4599], ["O", 0.2524, 0.8286, 0.4487], ["O", 0.1165, 0.0255, 0.4577], ["O", 0.2947, 0.6673, 0.6508], ["O", 0.4446, 0.658, 0.7383], ["O", 0.5392, 0.0192, 0.8354], ["O", 0.6642, 0.4514, 0.2372], ["O", 0.4918, 0.1984, 0.7412], ["O", 0.3873, 0.2746, 0.4314], ["O", 0.6536, 0.9064, 0.5997], ["Sc", 0.4122, 0.5976, 0.5056], ["Sc", 0.8371, 0.9473, 0.7397], ["O", 0.3293, 0.0466, 0.3722], ["O", 0.3876, 0.9342, 0.595], ["O", 0.1741, 0.2924, 0.7557], ["O", 0.2483, 0.393, 0.5321], ["Sc", 0.92, 0.5049, 0.7944], ["O", 0.1745, 0.3566, 0.8642], ["Sc", 0.5042, 0.2108, 0.5644], ["O", 0.508, 0.1146, 0.4963], ["Sc", 0.2668, 0.4489, 0.6143], ["O", 0.5534, 0.9457, 0.699], ["O", 0.2422, 0.1063, 0.8046], ["O", 0.8477, 0.9192, 0.4699], ["Sc", 0.7773, 0.8272, 0.3055], ["O", 0.6948, 0.734, 0.678], ["O", 0.8805, 0.4907, 0.2969], ["O", 0.0608, 0.3832, 0.6127], ["Sc", 0.8773, 0.5938, 0.227], ["O", 0.47, 0.824, 0.3218], ["O", 0.924, 0.5126, 0.5257], ["O", 0.7615, 0.5399, 0.7511], ["O", 0.2508, 0.668, 0.5285], ["Sc", 0.1096, 0.8783, 0.4074], ["O", 0.873, 0.0703, 0.6659], ["Sc", 0.5234, 0.4789, 0.4074], ["O", 0.3096, 0.1746, 0.5611], ["O", 0.542, 0.0023, 0.4077], ["O", 0.0841, 0.696, 0.2389], ["Sc", 0.4859, 0.8472, 0.7811], ["O", 0.2282, 0.5174, 0.3132], ["O", 0.8956, 0.1207, 0.8779], ["O", 0.3627, 0.5299, 0.4148], ["Sc", 0.9729, 0.0618, 0.4087], ["Sc", 0.2416, 0.2213, 0.4906], ["Sc", 0.0867, 0.6228, 0.4719], ["O", 0.0082, 0.5659, 0.8696], ["H", 0.5978, 0.4853, 0.237], ["H", 0.2312, 0.1238, 0.2289], ["H", 0.5708, 0.7091, 0.2179], ["H", 0.7216, 0.9709, 0.2251], ["H", 0.2266, 0.6717, 0.845], ["H", 0.1115, 0.3737, 0.887], ["H", 0.8567, 0.0389, 0.9023], ["H", 0.0013, 0.6342, 0.8928]]}, "definitions": "The barrier for holes is the channel's valence edge less the insulator's, and that for electrons is the insulator's conduction edge less the channel's. By our own rule, the glass's valence edge passes over one filled level for every 20 anions, which in oxides usually puts it 0.2 to 0.7 eV under the highest, and with nitrogen can put it further. Its conduction edge passes over up to as many empty levels that are spread over fewer than ten atoms.", "run_times": ["r²SCAN and HSE06 on the channel in our DFT code, 2 runs (3 to 12 atoms): 22 to 28 s each on 16 vCPUs (AMD EPYC, Intel Xeon).", "melt, quench and vibrations of the glass with PET-MAD, 6 runs (105 atoms): 959 to 2,937 s each on 4 vCPUs (AMD EPYC, Intel Xeon).", "r²SCAN relaxation of the glass in our DFT code, 6 runs (105 atoms): 75 to 466 s each on 16 vCPUs (AMD EPYC, Intel Xeon).", "levels of the glass in our DFT code, once with HSE06 and twice with dielectric-dependent PBE0, 6 runs (105 atoms): 253 to 497 s each on 16 vCPUs (AMD EPYC).", "melt and quench of the film with PET-MAD, 16 runs (127 atoms): 1,315 to 2,535 s each on 4 vCPUs (AMD EPYC, Intel Xeon).", "relaxation of the sheet on the film with PET-MAD and D3, 16 runs (163 atoms): 338 to 581 s each on 4 vCPUs (AMD EPYC).", "r²SCAN+rVV10 relaxation of the stack in our DFT code, 16 runs (163 atoms): 59 to 122 s each on 16 vCPUs (AMD EPYC, Intel Xeon)."]}